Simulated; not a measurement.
{"formula": "Sr3Au4Sb2", "space_group": "C2/m", "property": "surface energy and work function", "of": {"face": "(3 1 -3)", "termination": "Sr3Au4Sb2, with Sr3Au4Sb2 at 2.37 Å beneath it as cut"}, "method": {"name": "r²SCAN+rVV10 on a slab", "program": "dft", "known_error": "In our r²SCAN tests, work functions were 0.2 eV too low on average and up to 0.7 (37 faces of 16 crystals), and five elements' mean surface energies within 21% of measurement; compounds' are untested."}, "notes": ["The surface stress is rough: in our test on one face of a metal, it went from 0.8 to 1.9 N/m with the mesh and the thickness.", "The cut breaks 15.8 Sr–Au (3.38 to 3.51 Å), 7.9 Sr–Sb (3.39 to 3.46 Å), 4.0 Au–Sb (2.71 to 2.76 Å) and 2.0 Au–Au (2.72 to 2.73 Å) bonds per nm², for the two new faces together.", "The slab is bare and stoichiometric. A learned potential (PET-OMat) chose its cut and starting positions, from which r²SCAN+rVV10 relaxed it. A reconstruction may have been missed, and no other thickness was tried.", "The values leave out spin–orbit coupling."], "caution": "Some of these results are doubtful; see the notes after them.", "structure": {"cell": {"a": 11.693, "b": 4.676, "c": 9.249, "beta": 108.3}, "sites": [["Sr", "2a", 0, 0, 0], ["Sr", "4i", 0.337, 0, 0.3307], ["Au", "4i", 0.0552, 0, 0.3901], ["Au", "4i", 0.2776, 0, 0.9434], ["Sb", "4i", 0.3884, 0, 0.7201]], "relaxed_in": "r²SCAN+rVV10", "starting_structure": "a calculated one from the Alexandria database", "slab": {"atoms": 45, "thickness_A": 11.9, "surface_cell": {"a": 9.13, "b": 11.62, "gamma": 107.6}}}, "values": {"surface_energy_J_per_m2": 0.91, "work_function_eV": null, "tensile_surface_stress_averaged_over_directions_N_per_m": 0.7, "outer_atoms_move_out_from_slab_middle_A": {"Sr": {"least": -0.29, "greatest": -0.17}, "Sb": 0.39, "Au": {"least": -0.29, "greatest": 0.48}}}, "ground_state": {"method": "r²SCAN+rVV10", "program": "dft", "energy_above_hull_meV_per_atom": 33, "magnetic_order": "none"}, "notes_on_the_results": {"notes": ["The crystal has next to no gap, but the slab has one of 0.31 eV, and its Fermi level is taken at the middle of that. So its levels are unreliable, and aren't given as values.", "Relaxing forms new Au–Sb bonds of 2.69 Å in place of severed ones.", "It moves Au atoms by up to 2.0 Å, so the values are of a face that has rearranged, and may no longer end as it was cut."]}, "run_times": {"this_property": ["The learned potential PET-OMat, first guess at the structure, which DFT may not use (9 atoms): 9 s on 4 vCPUs (AMD EPYC).", "The learned potential PET-OMat, screening and relaxations of candidate slabs, 4 runs (at most 112 atoms): from 40 s (1 face) to 6.1 min (17 faces) on 16 vCPUs, summing to 8.2 min.", "r²SCAN+rVV10 relaxation in a fixed cell, 3 runs (cell with vacuum): from 22 s (18 atoms, 64 k-points, 6 steps) to 5.7 min (45 atoms, 16 k-points, 12 steps) on 16 vCPUs, summing to 7.4 min.", "r²SCAN+rVV10 single point, 6 runs: from 29 s (9 atoms, 1,152 k-points) to 2.6 min (45 atoms, 30 k-points, cell with vacuum) on 16 vCPUs, summing to 9.5 min.", "r²SCAN+rVV10 single point with band energies (45 atoms, 30 k-points, bands at 14 k-points, cell with vacuum): 4.0 min on 16 vCPUs (Intel Xeon).", "Together these used 7.8 vCPU-hours.", "These runs were for 3 cuts of its faces together."]}}